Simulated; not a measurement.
{"formula": "Pb(NH3)2Cl2", "space_group": "C2/m", "property": "phonon spectrum", "method": {"name": "harmonic phonons by finite displacements in r²SCAN+rVV10", "program": "Our DFT code for the forces and phonopy 4.13 for the interpolation, with our own scripts for the force constants and sums", "known_error": "In our tests of r²SCAN, 11 of 136 crystals with a measured structure had an imaginary mode, and in 7 crystals whose lowest mode was at 20i to 73i cm⁻¹, VASP's lay within 9 cm⁻¹ of it."}, "notes": ["The force constants are from frozen waves at 6 distinct wavevectors, on a superlattice that is at least 8 Å across.", "The LO–TO splitting is from Born charges and ε∞ found by perturbation theory in our DFT code with r²SCAN.", "The optical frequencies at Γ are without the shift of the longitudinal modes.", "The zone's boundary is listed only where a wave doubles the cell.", "The dispersion's lines are in the reciprocal axes of the conventional cell, and run from Γ up to the wave that doubles the primitive cell. A point with * is interpolated, which is least sure for the lowest branches, and can make a real mode imaginary. At ζ = 0 the longitudinal modes have their shift for that direction. On a superlattice under 10 Å across, a low mode with * can be off by half or more, as one was in our test of HfVGe.", "A negative frequency is an imaginary one.", "Wavevectors q are in the reciprocal axes of the conventional cell.", "The vibrations are calculated without spin–orbit coupling, which can shift them with such heavy atoms.", "The remaining notes are on the crystal's structure and ground state.", "Without spin–orbit coupling, the gap in r²SCAN+rVV10 of a halide of Tl or Pb is typically about 10% too narrow.", "With spin–orbit coupling a gap in r²SCAN+rVV10 is usually too narrow, so it needn't be nearer the real one than the gap without."], "caution": "Some of these results are doubtful; see the notes after them.", "values": {"has_imaginary_modes": true, "most_imaginary_frequency_cm-1": -32, "most_imaginary_at": "q = (1/2, 1/2, 0)", "highest_frequency_cm-1": 3528, "optical_frequencies_at_gamma_cm-1": [39, 65, 72, 84, 105, 130, 143, 156, 160, 169, 172, 180, 206, 286, 394, 401, 503, 507, 1145, 1174, 1624, 1637, 1663, 1673, 3390, 3397, 3504, 3506, 3506, 3511], "highest_longitudinal_frequency_at_gamma_cm-1": 3528, "frequencies_at_zone_boundary_cm-1": {"q = (1/2, 1/2, 0)": [-32, 27, 48, 50, 55, 71, 104, 106, 121, 128, 160, 170, 191, 201, 214, 219, 273, 451, 452, 487, 512, 1144, 1145, 1639, 1640, 1644, 1646, 3391, 3393, 3504, 3504, 3515, 3515], "q = (0, 0, 1/2)": [-27, 14, 23, 50, 52, 66, 83, 119, 124, 129, 147, 160, 166, 173, 208, 247, 274, 391, 405, 501, 515, 1153, 1175, 1624, 1636, 1668, 1672, 3393, 3397, 3505, 3506, 3506, 3519], "q = (1, 0, 1/2)": [-27, -16, -8, 43, 47, 47, 83, 122, 127, 140, 157, 171, 171, 171, 199, 227, 278, 391, 404, 481, 535, 1153, 1175, 1622, 1639, 1663, 1676, 3390, 3406, 3504, 3506, 3506, 3512], "q = (1/2, 1/2, 1/2)": [-10, 32, 43, 44, 55, 79, 109, 112, 116, 127, 149, 167, 182, 207, 213, 218, 274, 451, 458, 493, 500, 1143, 1147, 1638, 1639, 1646, 1650, 3391, 3392, 3504, 3504, 3515, 3516], "q = (1, 0, 0)": [8, 18, 22, 61, 66, 74, 83, 103, 121, 129, 153, 159, 170, 171, 205, 237, 277, 394, 400, 485, 530, 1154, 1171, 1622, 1640, 1666, 1672, 3394, 3396, 3505, 3506, 3506, 3521]}, "dispersion_cm-1": {"(ζ, 0, 0)": {"ζ = 0": [0, 0, 0, 39, 72, 72, 84, 105, 131, 143, 156, 169, 172, 176, 180, 229, 286, 394, 401, 504, 507, 1153, 1174, 1624, 1637, 1665, 1673, 3393, 3397, 3504, 3506, 3506, 3521], "ζ = 1/2*": [3, 13, 27, 44, 70, 72, 83, 104, 124, 137, 158, 158, 169, 171, 200, 233, 282, 394, 401, 490, 523, 1154, 1173, 1623, 1639, 1665, 1673, 3393, 3397, 3505, 3506, 3506, 3521], "ζ = 1": [8, 18, 22, 61, 66, 74, 83, 103, 121, 129, 153, 159, 170, 171, 205, 237, 277, 394, 400, 485, 530, 1154, 1171, 1622, 1640, 1666, 1672, 3394, 3396, 3505, 3506, 3506, 3521]}, "(0, ζ, 0)": {"ζ = 0": [0, 0, 0, 39, 65, 79, 84, 130, 143, 156, 160, 169, 171, 180, 194, 206, 286, 401, 403, 503, 507, 1145, 1174, 1624, 1637, 1663, 1673, 3390, 3397, 3504, 3506, 3511, 3512], "ζ = 1/2*": [-32, 33, 49, 51, 56, 63, 106, 107, 123, 125, 156, 171, 192, 202, 214, 219, 273, 449, 454, 487, 513, 1144, 1145, 1639, 1641, 1643, 1646, 3391, 3393, 3504, 3504, 3515, 3515], "ζ = 1": [8, 18, 22, 61, 66, 74, 83, 103, 121, 129, 153, 159, 170, 171, 205, 237, 277, 394, 400, 485, 530, 1154, 1171, 1622, 1640, 1666, 1672, 3394, 3396, 3505, 3506, 3506, 3521]}, "(0, 0, ζ)": {"ζ = 0": [0, 0, 0, 39, 72, 74, 84, 105, 130, 143, 156, 169, 172, 180, 185, 226, 286, 394, 401, 507, 507, 1154, 1174, 1624, 1637, 1668, 1673, 3392, 3397, 3504, 3506, 3506, 3519], "ζ = 1/4*": [-7, 14, 29, 34, 60, 72, 78, 116, 126, 138, 157, 158, 168, 173, 202, 235, 281, 392, 403, 503, 512, 1153, 1175, 1624, 1637, 1668, 1672, 3393, 3397, 3505, 3506, 3506, 3519], "ζ = 1/2": [-27, 14, 23, 50, 52, 66, 83, 119, 124, 129, 147, 160, 166, 173, 208, 247, 274, 391, 405, 501, 515, 1153, 1175, 1624, 1636, 1668, 1672, 3393, 3397, 3505, 3506, 3506, 3519]}}, "density_of_states": {"bin_width_cm-1": 200, "percent_of_modes": [42, 9, 11, 0, 0, 6, 0, 0, 12, 0, 0, 0, 0, 0, 0, 0, 6, 12], "percent_imaginary": 0.8}, "mean_frequency_cm-1": null, "zero_point_energy_meV_per_atom": null, "vibrational_entropy_J_per_K_mol_atoms": null, "isochoric_heat_capacity_J_per_K_mol_atoms": null}, "structure": {"cell": {"a": 13.128, "b": 4.3, "c": 5.931, "beta": 94.41}, "sites": [["Pb", "2a", 0, 0, 0], ["N", "4i", 0.1394, 0, 0.3478], ["H", "4i", 0.2101, 0, 0.288], ["H", "8j", 0.1345, 0.1886, 0.4501], ["Cl", "4i", 0.3888, 0, 0.2008]], "relaxed_in": "r²SCAN+rVV10", "starting_structure": "a calculated one from the Alexandria database"}, "ground_state": {"method": "r²SCAN+rVV10", "program": "our DFT code", "energy_above_hull_meV_per_atom": 9, "magnetic_order": "none"}, "notes_on_the_results": {"notes": ["There are imaginary modes at 4 of the 6 wavevectors that were calculated. The lowest calculated mode is 32i cm⁻¹ at q = (1/2, 1/2, 0). It has 60% of its kinetic energy on Cl, 23% on Pb and 13% on N. So the crystal would distort at 0 K, unless zero-point motion prevents it. Heat can make such a structure stable, which harmonic phonons can't show.", "The sums over the modes don't count as values, since they need every mode to be real. With every imaginary mode, which is 0.8% of all, taken as a real one of the same size, the sums over the zone give a mean frequency of 1021 cm⁻¹, a zero-point energy of 189.9 meV per atom, and at 298 K an entropy of 24.1 and a heat capacity of 14.6 J/(K·mol of atoms). The lowest gap in the spectrum runs from 247 to 272 cm⁻¹.", "The remaining notes are on the crystal's structure and ground state.", "The crystal's relaxation began in space group P-1 with 11 atoms in the primitive cell, and ended within 0.03 Å of the higher symmetry of space group C2/m.", "The crystal lies 9 meV per atom above another structure of this formula, one built by analogy with a form of MgN₂H₆Cl₂, in space group Imma."]}, "run_times": {"this_property": ["Our DFT code, r²SCAN+rVV10 single point, 23 runs (11 atoms, 72 k-points): 11 to 20 s each on 4 vCPUs (Intel Xeon), summing to 6.4 min.", "Our DFT code, r²SCAN+rVV10 single point, 69 runs (22 atoms, 36 k-points): 6 to 14 s each on 16 vCPUs (Intel Xeon), summing to 11 min.", "Our DFT code, r²SCAN DFPT permittivity and Born charges with their ground state (11 atoms, 60 k-points, further k-points of its own for the field's response): 13 s on 16 vCPUs (Intel Xeon).", "phonopy, phonon spectrum and thermal properties from given force constants (11 atoms): 14 s on 4 vCPUs (Intel Xeon).", "phonopy, phonon density of states from given force constants (11 atoms): 7 s on 4 vCPUs (Intel Xeon).", "phonopy, phonon dispersion from given force constants (11 atoms): 2 s on 4 vCPUs (Intel Xeon).", "Together these used 3.4 vCPU-hours."]}}